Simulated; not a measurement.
{"material": "amorphous As₃₈Se₃₇Te₂₅", "nominal_atomic_percent": {"As": 38.0, "Se": 37.0, "Te": 25.0}, "how_its_cells_were_made": "A learned potential (a NEP) cooled 6 melts of about 100 atoms (starting temperature 1200 K) at 0.7 K/ps, under 0.3 GPa, and another, PET-MAD, annealed them. VASP, in r²SCAN+rVV10 without spin, then relaxed each glass's atoms and volume at 0 K. The melts were cooled under a load, which was chosen to bring six trial glasses near their measured densities. So fast a quench leaves more disorder than a real glass has, and the composition may really crystallise or unmix.", "cell": "Number 1 of 6. One cell's values scatter about the glass's.", "atoms_in_the_cell": {"As": 38, "Se": 37, "Te": 25}, "structure": {"method": "A learned potential's quench, last relaxed in r²SCAN+rVV10 by our DFT code.", "cubic_cell_side_angstrom": 14.486, "positions_angstrom": {"As": [[0.39, 7.38, 11.02], [11.89, 4.78, 2.15], [2.2, 2.86, 6.82], [2.88, 1.59, 10.29], [9.28, 2.6, 9.4], [13.21, 2.93, 3.32], [2.33, 10.64, 3.93], [4.88, 10.45, 1.21], [6.88, 2.44, 4.92], [11.53, 13.12, 0.53], [4.73, 3.61, 4.38], [8.25, 7.85, 11.29], [14.34, 2.22, 1.19], [1.12, 11.17, 0.1], [7.15, 5.22, 9.16], [14.25, 5.09, 11.79], [13.59, 10.99, 8.75], [10.98, 7.49, 4.26], [2.23, 7.89, 7.93], [0.7, 4.73, 5.99], [8.62, 12.39, 8.43], [9.01, 10.83, 5.31], [8.36, 10.78, 1.0], [6.24, 1.7, 11.93], [4.33, 4.12, 6.79], [2.16, 4.5, 12.25], [3.57, 6.28, 9.29], [10.77, 0.93, 14.25], [3.83, 12.3, 10.82], [6.17, 1.44, 1.62], [9.15, 7.53, 7.38], [7.15, 12.56, 11.63], [2.67, 11.46, 7.38], [10.14, 2.53, 5.72], [12.19, 12.95, 7.89], [12.26, 12.23, 11.66], [9.63, 7.15, 0.44], [4.24, 13.85, 14.09]], "Se": [[0.85, 4.04, 3.67], [4.89, 3.0, 10.36], [11.53, 2.68, 10.25], [5.25, 11.23, 12.45], [13.43, 5.89, 13.89], [2.81, 7.41, 11.29], [3.75, 12.55, 1.59], [6.71, 10.73, 2.79], [6.24, 7.4, 12.61], [10.48, 0.81, 4.17], [11.44, 7.22, 6.67], [1.76, 2.07, 12.36], [5.79, 13.72, 10.03], [9.97, 9.16, 1.81], [12.2, 10.13, 10.48], [4.04, 10.55, 9.17], [10.31, 12.21, 13.09], [8.06, 10.85, 10.2], [12.47, 2.99, 6.42], [10.13, 10.72, 7.48], [6.65, 14.16, 0.04], [9.07, 5.72, 10.56], [6.86, 3.85, 13.06], [11.15, 13.55, 9.94], [2.37, 5.0, 0.11], [9.83, 8.51, 12.95], [5.71, 5.74, 3.86], [3.9, 10.19, 5.69], [0.19, 6.8, 8.67], [13.01, 6.7, 3.18], [14.29, 14.4, 1.88], [1.57, 3.25, 9.14], [3.41, 9.02, 2.44], [9.45, 1.0, 7.54], [12.75, 2.2, 13.85], [8.12, 5.36, 6.98], [8.43, 1.07, 11.09]], "Te": [[5.85, 7.59, 9.19], [9.71, 5.29, 3.54], [7.97, 8.37, 5.21], [9.48, 12.82, 2.17], [11.82, 4.44, 8.42], [3.11, 14.39, 4.68], [0.74, 12.68, 10.01], [0.98, 7.17, 0.27], [6.89, 7.35, 0.61], [13.25, 11.01, 2.99], [3.95, 13.81, 7.24], [6.1, 2.2, 7.41], [3.63, 1.56, 0.94], [1.63, 10.58, 12.09], [9.31, 3.9, 13.71], [6.22, 0.08, 3.92], [6.22, 4.78, 1.46], [6.94, 12.03, 6.4], [9.62, 2.35, 1.69], [0.48, 13.62, 13.99], [2.4, 6.73, 5.58], [0.3, 13.73, 5.34], [13.32, 9.88, 0.45], [14.35, 0.16, 7.92], [0.21, 9.23, 4.54]]}}, "density": {"method": "The volume that VASP's r²SCAN+rVV10 gave after the learned potential's quench.", "known_error": "It was about 4% under the measured density in 32 chalcogenide glasses and films.", "g_per_cm3": 4.89}, "thermal_conductivity": {"method": "Calculated by the harmonic theory of Allen and Feldman, in r²SCAN+rVV10 without spin, by our plane-wave PAW DFT code. That relaxed the cell's atoms again at its volume, to 0.003 eV/Å, and found its force constants by perturbation theory, at 300 eV and Γ. They were interpolated to 4×4×4 wavevectors, with the long-ranged forces of the Born charges. A mode's diffusivity sums its couplings to the others by the heat flux, and we gave that sum's delta function a Gaussian's standard deviation of 0.34 meV, which is four spacings of the lower half of the modes. The modes have Bose–Einstein statistics, and the structure is frozen at every temperature. Anharmonicity, the long free paths of sound waves, any electrons' heat and a film's interfaces are left out.", "known_error": "It usually reads low, and it failed its check on changes. For about 35 chalcogenide glasses and films at room temperature, it gave a median of about 0.75 of the measured value, and 0.6 to 1.15 for eight in ten. Most bulk selenides read about 0.7, as did Ge₂Sb₂Te₅, the best-measured film, while one laboratory's films and two Te-rich glasses mostly read high. It followed the changes among bulk Ge–Ga–Se glasses, but among like tellurides it did worse than assuming none. Other temperatures are unchecked, and many such glasses soften or crystallise below 600 K.", "at_300_k_w_per_m_k": 0.147, "along_x_y_and_z_at_300_k_w_per_m_k": [0.138, 0.136, 0.169], "by_temperature_w_per_m_k": {"100 K": 0.136, "150 K": 0.142, "200 K": 0.145, "250 K": 0.147, "300 K": 0.147, "400 K": 0.148, "500 K": 0.149, "600 K": 0.149}}, "dielectric_response": {"method": "Perturbation theory in r²SCAN+rVV10 by our DFT code, on one shifted k-point, with the ions' part from the harmonic modes at Γ. One soft mode can dominate that part in a cell.", "known_error": "These weren't checked against measurements, and defect levels in a quenched cell's gap can inflate them. In 99 chalcogenide cells the electronic constant was a median 6% above that of a method in VASP, and the static one 9%. In this cell, the program warned that the k-points may be too few for this response.", "electronic_dielectric_constant": 11.2, "static_dielectric_constant": 19.2, "mean_born_charges_e": {"As": 1.49, "Se": -1.38, "Te": -0.22}}, "run_times": ["r²SCAN+rVV10 relaxation, perturbation theory with a field and Allen–Feldman sums in our DFT code (100 atoms): 1,253 s on 16 vCPUs (AMD EPYC)."]}